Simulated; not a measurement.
{"formula": "CoCr2SeS3", "space_group": "Imm2", "property": "magnetic ground state among collinear orders", "method": {"name": "r²SCAN", "program": "dft", "known_error": "On insulators without a U in our tests, it told rightly whether a magnet has a net moment or is an antiferromagnet in 124 of 135, missed measured ordered moments by 0.4 μB on average, and gave an order to 9 of 22 that really have none. Its competing phases and elements may have used any of our builds. Put on one zero, their energies agreed within 0.13 meV per atom in nine of ten, but about one magnetic run in fifty ended in another state."}, "notes": ["The moments are spins alone, and a site's is that within a sphere whose radius is about 0.4 of its atom's shortest bond.", "A label such as Co1 counts that element's sites, in the structure's order.", "r²SCAN's large moments can open a gap in a chalcogenide or pnictide of Fe, Co or Ni that is really a metal, as FeSe is, though a real gap may also be over twice as wide."], "caution": "Some of these results are doubtful; see the notes after them.", "values": {"magnetic_order": "ferrimagnetic", "kind_of_order_is_decided_in_this_method": true, "net_moment_μB_per_formula_unit": 3.0, "magnetisation_T": 0.28, "site_moments_μB": {"Co1": -2.27, "Co2": -2.33, "Cr1": 2.71, "Cr2": 2.7, "Se": -0.12, "S1": -0.1, "S2": -0.11, "S3": -0.11}, "list_of_orders": [{"order": "the ground state's order (spins opposed in none of the Cr2–Cr2 pairs at 3.47 Å, none of the Cr1–Cr2 pairs at 3.51 Å, all of the Co1–Cr2 pairs at 4.00 Å and all of the Co2–Cr2 pairs at 4.18 Å)", "energy_meV_per_magnetic_atom": -63}, {"order": "spins opposed in none of the Cr2–Cr2 pairs at 3.47 Å, all of the Cr1–Cr2 pairs at 3.51 Å, all of the Co1–Cr2 pairs at 4.00 Å and 2/3 of the Co2–Cr2 pairs at 4.18 Å", "energy_meV_per_magnetic_atom": -53}, {"order": "spins opposed in none of the Cr2–Cr2 pairs at 3.47 Å, none of the Cr1–Cr2 pairs at 3.51 Å, none of the Co1–Cr2 pairs at 4.00 Å and all of the Co2–Cr2 pairs at 4.18 Å", "energy_meV_per_magnetic_atom": -47}, {"order": "spins opposed in all of the Cr2–Cr2 pairs at 3.47 Å, half of the Cr1–Cr2 pairs at 3.51 Å, half of the Co1–Cr2 pairs at 4.00 Å and half of the Co2–Cr2 pairs at 4.18 Å", "energy_meV_per_magnetic_atom": -36}, {"order": "parallel spins", "energy_meV_per_magnetic_atom": 0}]}, "structure": {"cell": {"a": 7.107, "b": 7.095, "c": 10.038}, "sites": [["Co", "2a", 0, 0, 0], ["Co", "2b", 0, 0.5, 0.2715], ["Cr", "4c", 0.2491, 0, 0.3965], ["Cr", "4d", 0, 0.2427, 0.6426], ["Se", "4c", 0.2608, 0, 0.147], ["S", "4c", 0.2363, 0, 0.6369], ["S", "4d", 0, 0.2312, 0.4031], ["S", "4d", 0, 0.271, 0.8814]], "relaxed_in": "r²SCAN", "starting_structure": "a calculated one from the Alexandria database"}, "ground_state": {"method": "r²SCAN", "program": "dft", "energy_above_hull_meV_per_atom": 10}, "notes_on_the_results": {"notes": ["By their coarse meshes of k-points, the list's energies can be several meV off.", "Spins are parallel out to 3.65 Å, and opposed in all of the Co1–Cr2 pairs at 3.98 Å and in all of the Co1–Cr1 pairs at 4.10 Å.", "This is the lowest state found from 27 collinear starts. The list's distances and energies, per Co or Cr atom, are from rougher runs with fewer k-points, on the structure relaxed from parallel spins. With the two compared states relaxed and with the full k-points, this state lies 67 meV per Co or Cr atom below parallel spins. The list leaves out further states, from −43 up."]}}